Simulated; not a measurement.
{"formula": "SrFeZnP", "space_group": "P4/nmm", "property": "orbital make-up of the electronic states", "method": {"name": "r²SCAN+rVV10, with Löwdin's projections of the states", "program": "our DFT code", "known_error": "In our tests on 61 crystals, our DFT code and VASP agreed within 0.05 eV on a centre and 1 point on a share nine times in ten, but another choice of orbitals often changes a share by 10 to 60% of itself, and typically moves a centre by 0.1 eV, or by 0.3 for an early metal's d and 0.7 for a metal's p."}, "notes": ["Our DFT code projects the states on free atoms' orbitals, made orthogonal by Löwdin's method, and our own script averages over energy, so counts and shares are approximate.", "A shell's centre is the mean energy of the middle 80% of its filled states, over all its element's atoms, and its marks are the means around their 10% and 90% points. Its count includes its share of the bonds, so a formally empty shell has one too.", "In our tests against measurement (in arXiv:1505.05245 and arXiv:2007.11150), r²SCAN put the d states of Zn and Cd 1.6 to 3.2 eV too high.", "Energies are from the Fermi level, and states are counted down to −12 eV, or −17 for Zn 3d and P 3p. A shell may have gaps between its marks, so its centre is a mean and needn't be a level. Weight in a distant band can pull a mark far out, and the centre too.", "Densities of states are of both spins, and are converged to about 5%, except beside narrow peaks and in dips. Those at the Fermi level are averaged over about 0.1 eV, so beside a steep edge they take in its tail.", "The rest of the states lies in shells that aren't named, such as most elements' outer s, or in no orbital, as between the atoms. Most metals' empty p shells aren't projected on, so their neighbours' counts and shares take in part of that weight.", "The empty d shell of Sr is projected on for the shares, and not for the counts.", "The d shell of Sr is wide enough to take in part of the neighbours' states, so its weight at the Fermi level can be too high.", "The remaining notes are on the crystal's structure and ground state.", "r²SCAN puts the magnetic metals Cr, Fe and Co too low in energy beside many of their compounds, so one that has been made can seem unstable, most of all where that element is among its competing phases.", "In square sheets of Fe in tetrahedra, r²SCAN gives moments that are too large, and often a gap. Real crystals with such sheets are mostly metals, with smaller moments or, as in FeSe and LiFeAs, no magnetic order.", "r²SCAN+rVV10 can give a metal moments that are too large, or that the real one lacks, and can choose the wrong order."], "caution": "The crystal's structure or ground state is in some doubt; see the notes after the results.", "structure": {"origin_choice": 2, "cell": {"a": 3.774, "c": 11.477}, "sites": [["Sr", "2c", 0.25, 0.25, 0.2487], ["Fe", "2a", 0.75, 0.25, 0], ["Zn", "2b", 0.75, 0.25, 0.5], ["P", "2c", 0.25, 0.25, 0.8867]], "relaxed_in": "r²SCAN+rVV10", "starting_structure": "a calculated one from the Alexandria database"}, "values": {"filled_shells": {"Fe 3d": {"electrons_per_atom": 6.9, "centre_eV": -2.83, "lower_mark_eV": -5.1, "upper_mark_eV": -0.8}, "Zn 3d": {"electrons_per_atom": 10.0, "centre_eV": -7.39, "lower_mark_eV": -7.8, "upper_mark_eV": -7.1}, "P 3p": {"electrons_per_atom": 4.3, "centre_eV": -4.07, "lower_mark_eV": -5.8, "upper_mark_eV": -1.6}}, "states_at_the_fermi_level_per_eV_per_atom": 0.48, "mean_states_per_eV_per_atom_in_ranges_from_the_fermi_level": {"−1.5 to 0 eV": 0.57, "−0.3 to 0 eV": 0.36, "0 to 0.3 eV": 0.55, "0 to 1.5 eV": 0.71}, "shares_at_the_fermi_level_percent": {"Fe 3d": 39, "Sr 4d": 26, "P 3p": 7, "the rest": 28}, "states_at_the_fermi_level_per_eV_per_atom_of_its_element": {"Sr 4d": 0.5, "Fe 3d": 0.75, "Zn 3d": 0.007, "P 3p": 0.13}}, "ground_state": {"method": "r²SCAN+rVV10", "program": "our DFT code", "energy_above_hull_meV_per_atom": 186, "magnetic_order": "antiferromagnetic"}, "notes_on_the_results": {"notes": ["Within 1.5 eV of the Fermi level the density of states, per eV and atom and averaged over about 0.1 eV, is highest (1.01) at +1.20 eV. Within 1.5 eV of the Fermi level it is lowest (0.31) at −0.30 eV.", "The remaining notes are on the crystal's structure and ground state.", "In its magnetic order, a distortion strains the crystal by up to 1.2%, which is averaged out in the structure that is given."]}, "run_times": {"this_property": ["Our DFT code, r²SCAN+rVV10 single point with density of states, 2 runs (16 atoms, 147 k-points, 936-point k-mesh for the density of states, spin-polarised): 93 s each on 16 vCPUs (AMD EPYC).", "Of these, the runs added for the analysis of the shells (methods run: r²SCAN+rVV10) used 25 vCPU-minutes.", "Of these, the runs added for the analysis of the Fermi level (methods run: r²SCAN+rVV10) used 25 vCPU-minutes.", "A calculation may also rest on runs that weren't added for it."]}}